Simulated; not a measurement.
{"material": "amorphous WO₃", "defect": "F in place of O", "method": "These results are calculated by density functional theory, in the hybrid HSE06 unless a key names another functional. The film is modelled by 6 periodic cells, with no surface, which were chosen from 7 for a low energy and a wide gap. First the learned potential PET-MAD-S 1.6 quenched them from the melt at about 70 K/ps, with springs to keep hot anions from pairing. r²SCAN then aged each by keeping whichever of over 100 local disturbances lowered it, and r²SCAN+rVV10 relaxed it to zero stress. Plain r²SCAN then relaxed its atoms once more. Each site is a random O atom of a cell. The film only relaxes about the defect, and isn't melted or annealed with it, so an impurity that was there during growth may be bonded otherwise. Our plane-wave PAW DFT code relaxed each charge at fixed volume and spin, first in r²SCAN (500 eV) from distorted starts and from the neighbouring charges' structures, and then in HSE06 (450 eV) from the best of those, at Γ. Spin–orbit coupling and zero-point motion are left out. Charged cells have Kumagai and Oba's correction, and vertical levels that of Gake et al., both in our own code, with the film's dielectric constants from perturbation theory in r²SCAN, at Γ in one to three of its cells.", "known_error": "In our tests, mostly on vacancies, H and main-group guests in oxides and nitrides, a site's thermodynamic level in HSE06 moved by 0.05 eV in VASP at the same structures (root mean square), by 0.2 in a cell four times as large, and by 0.2 with 60% more starts, which moved a mean of six sites by 0.1. Most hardly moved, and a few by 1 eV or more. Those starts moved HSE06's vertical levels by 0.4 eV, and formation energies in both HSE06 and r²SCAN by 0.2, apart from two sites in Si₃N₄. Where we compared them, HSE06's gaps of such cells lay from about 1.5 eV under measured ones (SiO₂ and AlN) to about 1 over (Nb₂O₅), so whether a level near an edge is in a real film's gap isn't settled.", "check_against_measurements": "In HSE06, eleven vertical levels in amorphous oxides were 0.9 eV from measured absorption, photoemission and detrapping energies (root mean square), which misses our bar of 0.6, though an absorption also has the attraction that these leave out. The error in a change was 1.2 eV, against 2.1 for predicting none. HSE06's thermodynamic levels in two silicate glasses failed against redox potentials in melts: under 80% of pairs were in order, and changes were worse than predicting none. A melt compensates each charge and these cells don't, and the errors follow the defect's charge, by about 1 eV for each unit.", "definitions": "A level is the Fermi level at which two relaxed charges are equal in energy, whatever barrier lies between them. A vertical level keeps the atoms of its first charge, and has no attraction between electron and hole. Each method's edges are its own highest filled and lowest empty levels of the same cell with nothing added. They can be tail states, and they and the film's own traps can lie on the miscoordinated atoms that a fast quench leaves. U is the level at which a charge gains an electron less that at which it loses one. It is given only at sites where every carrier is on or beside the defect, so its mean needn't be the difference of the mean levels. A carrier counts as spread if under about half of it lies in a sphere of 15 atoms' volume. So small a cell can't hold a shallow, hydrogen-like state. A state with no unpaired electron is spin-restricted. Each method has its own state of each charge, which is the lowest that it found, except that one with a spread carrier has to be 0.7 eV lower to count, and one with a carrier trapped elsewhere 0.5 eV. Charges that weren't tried can be lower, as the film itself can trap further carriers. A bond is any contact within 0.45 Å of the covalent radii's sum that no third atom bridges at over 80°. Formation energies have the Fermi level at the method's own valence edge, and exchange atoms with F₂ molecules and O₂ molecules. They leave out what the glass itself gained, where undoing the defect shows a gain. An atom's spin or share is that in its Voronoi cell.", "charges_tried": ["+1", "0", "−1"], "site": "5 of 6", "place_angstrom": [-1.12, 8.32, 9.1], "bonds_of_the_O_that_was_there_in_r2scan": "W at 1.84, W at 1.93 Å", "the_host_cells_atoms_by_number_of_bonds_in_r2scan": {"O": {"1": 19, "2": 59, "3": 2, "4": 1}, "W": {"4": 2, "5": 11, "6": 14}}, "structure_before_relaxing_made_from_the_r2scan_host": {"lattice_angstrom": [[13.374, -1.443, -0.63], [-1.447, 11.248, -0.849], [-0.595, -0.816, 14.211]], "positions_angstrom": {"O1": [7.93, -0.95, 10.58], "O2": [1.66, 8.28, 4.82], "O3": [2.89, 4.2, 7.18], "O4": [11.06, 7.32, 10.98], "O5": [3.67, 4.47, -1.03], "O6": [5.8, 1.0, 13.65], "O7": [8.21, 0.71, 8.37], "O8": [-0.3, 8.32, -0.33], "O9": [2.09, 5.77, 5.51], "O10": [-0.54, 13.14, 4.36], "O11": [12.19, 4.43, -0.32], "O12": [3.42, 1.21, 6.12], "O13": [3.46, 5.69, 9.43], "O14": [5.84, 3.75, 13.63], "O15": [7.84, 7.04, 8.69], "O16": [6.9, 5.35, 4.56], "O17": [5.08, 8.54, 5.08], "O18": [1.64, 6.69, -0.65], "O19": [-0.4, 6.8, 5.9], "O20": [3.27, 6.13, 12.15], "O21": [5.88, 5.68, 10.24], "O22": [7.92, 1.1, 1.67], "O23": [0.51, 3.39, 12.7], "O24": [0.62, 9.84, 10.34], "O25": [-3.66, 6.85, 10.05], "O26": [6.2, 7.37, 2.68], "O27": [7.21, 4.53, 8.21], "O28": [2.78, 0.08, 9.19], "O29": [3.03, 1.44, 2.77], "O30": [1.18, 8.39, 12.4], "O31": [1.45, 4.8, 10.67], "O32": [3.33, 8.43, 0.15], "O33": [3.04, 2.9, 9.39], "O34": [4.44, 5.93, 4.45], "O35": [-1.07, 6.34, 11.54], "O36": [5.82, 9.74, 0.2], "O37": [1.35, 10.52, 0.43], "O38": [5.23, 7.59, 11.85], "O39": [3.17, 3.33, 4.43], "O40": [10.3, -0.29, 13.79], "O41": [6.89, 9.04, 7.17], "O42": [3.28, 7.71, 6.97], "O43": [6.28, 10.46, 12.46], "O44": [9.88, 5.69, 12.91], "O45": [1.31, 8.28, 1.88], "O46": [0.8, 8.83, 7.28], "O47": [7.24, 1.49, 10.84], "O48": [0.71, 10.76, 3.5], "O49": [3.08, -0.27, 13.44], "O50": [8.71, 9.03, 11.07], "O51": [9.65, 8.48, 6.99], "O52": [9.69, 0.83, 11.44], "O53": [10.35, 3.34, 11.51], "O54": [5.14, 7.86, 8.94], "O55": [5.92, 6.74, 6.68], "O56": [3.69, 9.47, 12.51], "O57": [5.3, 1.23, 9.15], "O58": [9.88, 8.29, 13.41], "O59": [4.44, -0.23, 11.14], "O60": [8.25, 2.56, 13.21], "O61": [5.25, 0.45, 1.33], "O62": [0.55, 3.44, 8.47], "O63": [4.39, 2.77, 0.71], "O64": [1.24, 6.07, 7.99], "O65": [1.91, 1.93, 0.27], "O66": [0.2, -0.36, 9.06], "O67": [4.63, 2.32, 11.52], "O68": [2.16, 1.4, 11.48], "O69": [-0.5, 0.79, 12.27], "O70": [8.54, 5.88, 6.47], "O71": [5.73, 7.0, 0.08], "O72": [8.07, 6.54, 11.33], "O73": [2.95, 8.22, 10.38], "O74": [3.34, 9.81, 3.1], "O75": [7.71, 7.84, 4.97], "O76": [8.01, 3.16, 5.9], "O77": [7.95, 3.98, 10.74], "O78": [5.28, 4.11, 6.17], "O79": [11.86, 4.17, 8.28], "O80": [4.6, 10.06, 7.61], "W81": [3.67, 4.66, 5.5], "W82": [8.65, 2.47, 11.57], "W83": [4.74, 2.51, 13.33], "W84": [8.14, 7.74, 6.88], "W85": [-2.12, 6.05, 13.2], "W86": [4.94, 8.34, 6.91], "W87": [11.49, 5.44, 9.33], "W88": [2.47, 1.43, 4.72], "W89": [1.18, 7.13, 6.41], "W90": [7.0, 0.33, 0.49], "W91": [0.9, 1.63, 12.73], "W92": [4.37, 6.98, 10.23], "W93": [9.6, 7.51, 11.92], "W94": [9.35, -0.67, 12.45], "W95": [2.31, 9.73, 11.35], "W96": [3.53, 1.15, 1.07], "W97": [1.75, 9.27, 3.33], "W98": [6.15, 7.06, 4.34], "W99": [7.21, 4.58, 6.31], "W100": [3.75, 1.37, 10.01], "W101": [1.88, 4.44, 8.73], "W102": [7.6, 5.56, 9.77], "W103": [1.95, 4.88, 12.42], "W104": [5.0, 8.32, -0.67], "W105": [-0.01, 9.82, 8.62], "W106": [1.42, 8.78, -0.11], "W107": [7.07, 0.12, 9.47], "F108": [-1.12, 8.32, 9.1]}}, "gap_in_hse06_ev": 3.59, "gap_in_r2scan_ev": 2.62, "levels": [{"charges": "+1/0", "above_valence_edge_in_hse06_ev": 3.0, "below_conduction_edge_in_hse06_ev": 0.59, "above_valence_edge_in_r2scan_ev": 2.32, "notes_on_hse06": ["Here a carrier lies mainly on the film's atoms beyond the defect's first neighbours at charge 0, in a trap that the film has anyway or that the defect made."]}, {"charges": "0/−1", "above_valence_edge_in_hse06_ev": 3.26, "below_conduction_edge_in_hse06_ev": 0.33, "above_valence_edge_in_r2scan_ev": 2.57, "notes_on_hse06": ["Here a carrier lies mainly on the film's atoms beyond the defect's first neighbours at charge 0 and −1, in a trap that the film has anyway or that the defect made."]}], "gained_by_the_glass_itself_in_hse06_ev": 0.08, "states_in_hse06": [{"charge": "+1", "unpaired_electrons": 0, "lowest_of_the_charges_tried_at_fermi_levels": "below 3.00 eV", "formation_energy_in_hse06_ev": -3.9, "formation_energy_in_r2scan_ev": -3.07, "correction_included_in_hse06_ev": -0.02, "bonds_of_the_added_F": "W at 1.89 Å", "unpaired_electrons_tried_in_either_method": [0], "starts": {"HSE06": 2, "r²SCAN": 10}, "largest_force_ev_per_angstrom": 0.022, "relaxed_positions_of_atoms_that_moved_over_0.15_angstrom": {"O1": [7.78, -1.03, 10.16], "O2": [1.12, 8.33, 4.96], "O4": [11.05, 8.03, 12.16], "O5": [3.85, 4.47, -1.03], "O6": [5.98, 1.05, 13.67], "O7": [8.21, 0.66, 8.04], "O8": [-0.03, 8.35, 0.04], "O9": [1.78, 5.73, 5.6], "O10": [-1.16, 13.07, 3.43], "O11": [12.08, 4.31, -0.75], "O12": [2.23, 1.18, 6.09], "O13": [3.66, 5.71, 9.47], "O14": [5.97, 3.76, 13.76], "O15": [8.0, 7.04, 8.0], "O16": [6.42, 5.22, 4.12], "O17": [4.72, 8.46, 4.7], "O18": [1.85, 6.72, -0.51], "O19": [-0.65, 6.71, 6.22], "O20": [3.49, 6.15, 12.35], "O21": [6.22, 6.05, 9.93], "O22": [8.07, 1.14, 1.73], "O23": [0.71, 3.49, 12.84], "O24": [0.63, 9.58, 10.39], "O25": [-3.76, 6.39, 9.11], "O26": [5.42, 7.12, 2.29], "O27": [7.01, 4.63, 7.74], "O28": [2.56, 0.31, 9.24], "O30": [1.39, 8.34, 12.54], "O31": [1.64, 4.92, 10.8], "O32": [3.67, 8.45, 0.2], "O33": [3.19, 3.01, 9.52], "O34": [3.95, 5.83, 4.29], "O35": [-1.26, 6.2, 11.62], "O36": [6.04, 9.81, 0.1], "O37": [1.69, 10.47, 0.54], "O38": [5.38, 7.67, 11.68], "O39": [2.68, 3.26, 4.44], "O40": [10.65, -0.05, 13.73], "O41": [6.74, 8.97, 6.6], "O42": [3.1, 7.77, 6.76], "O43": [6.51, 10.66, 12.5], "O44": [9.93, 5.65, 12.66], "O45": [1.72, 8.32, 2.05], "O46": [0.65, 8.73, 7.57], "O47": [7.23, 1.48, 10.48], "O48": [0.3, 10.68, 3.22], "O51": [9.45, 8.48, 5.99], "O53": [10.29, 3.16, 10.31], "O54": [5.06, 7.94, 8.58], "O55": [5.67, 6.72, 6.26], "O56": [3.86, 9.54, 12.46], "O57": [5.17, 1.16, 9.09], "O58": [8.56, 7.86, 13.45], "O60": [8.43, 2.92, 12.6], "O61": [5.44, 0.5, 1.33], "O62": [0.72, 3.42, 8.7], "O64": [1.23, 6.09, 8.14], "O65": [2.07, 1.93, 0.32], "O66": [-0.04, -0.88, 9.51], "O67": [4.78, 2.28, 11.56], "O69": [-0.44, 0.97, 12.36], "O70": [8.28, 5.82, 5.78], "O71": [6.28, 7.15, -0.17], "O72": [8.8, 6.52, 10.49], "O73": [3.11, 8.22, 10.4], "O74": [2.93, 10.2, 3.78], "O75": [7.28, 7.72, 4.31], "O76": [7.72, 3.11, 5.49], "O77": [7.89, 4.01, 10.15], "O78": [5.01, 4.01, 5.86], "O79": [11.93, 3.47, 8.12], "O80": [4.53, 10.1, 7.17], "W81": [3.35, 4.57, 5.42], "W82": [8.63, 2.53, 10.98], "W83": [4.91, 2.52, 13.4], "W84": [7.97, 7.72, 6.14], "W85": [-1.8, 6.44, 13.33], "W86": [4.75, 8.35, 6.53], "W87": [11.15, 4.45, 9.23], "W88": [1.9, 1.38, 4.43], "W89": [0.95, 7.09, 6.51], "W90": [7.21, 0.39, 0.52], "W91": [0.99, 1.72, 12.84], "W92": [4.6, 7.09, 10.0], "W93": [9.41, 7.56, 12.01], "W94": [9.59, -0.5, 12.52], "W96": [3.7, 1.14, 1.09], "W97": [1.5, 9.35, 3.52], "W98": [5.67, 6.91, 3.93], "W99": [6.95, 4.54, 5.86], "W100": [3.8, 1.48, 10.14], "W101": [1.96, 4.54, 8.83], "W102": [7.82, 5.64, 9.16], "W103": [2.16, 4.93, 12.52], "W104": [5.31, 8.34, -0.8], "W105": [0.16, 10.02, 8.73], "W106": [1.83, 8.75, 0.07], "W107": [7.03, 0.08, 9.1], "F108": [-1.37, 7.54, 9.52]}}, {"charge": "0", "unpaired_electrons": 1, "carriers": "some trapped elsewhere in the film", "lowest_of_the_charges_tried_at_fermi_levels": "above 3.00 eV and below 3.26 eV", "formation_energy_in_hse06_ev": -0.9, "formation_energy_in_r2scan_ev": -0.75, "bonds_of_the_added_F": "W at 1.89 Å", "atoms_with_most_spin": [{"atom": "W96", "spin": 0.35, "from_the_added_atom_angstrom": 7.0, "bonds": "O at 1.79, O at 1.90, O at 1.94, O at 1.95, O at 1.96, O at 2.00 Å"}, {"atom": "W106", "spin": 0.22, "from_the_added_atom_angstrom": 5.4, "bonds": "O at 1.78, O at 1.82, O at 1.88, O at 1.93, O at 2.05, O at 2.06 Å"}, {"atom": "W90", "spin": 0.14, "from_the_added_atom_angstrom": 8.5, "bonds": "O at 1.67, O at 1.89, O at 1.90, O at 1.95, O at 1.99, O at 2.36 Å"}, {"atom": "W104", "spin": 0.1, "from_the_added_atom_angstrom": 7.2, "bonds": "O at 1.66, O at 1.87, O at 1.90, O at 1.90, O at 2.12, O at 2.37 Å"}], "unpaired_electrons_tried_in_either_method": [1], "starts": {"HSE06": 3, "r²SCAN": 15}, "largest_force_ev_per_angstrom": 0.032, "relaxed_positions_of_atoms_that_moved_over_0.15_angstrom": {"O1": [7.79, -1.0, 10.14], "O2": [1.17, 8.34, 4.96], "O4": [11.03, 8.05, 12.18], "O5": [3.91, 4.53, -1.11], "O6": [5.99, 1.02, 13.62], "O7": [8.19, 0.69, 8.02], "O8": [-0.07, 8.34, 0.06], "O9": [1.8, 5.74, 5.61], "O10": [-1.14, 13.08, 3.52], "O11": [12.07, 4.31, -0.72], "O12": [2.31, 1.18, 6.12], "O13": [3.66, 5.7, 9.48], "O14": [5.95, 3.71, 13.94], "O15": [8.01, 7.04, 8.01], "O16": [6.44, 5.23, 4.12], "O17": [4.74, 8.46, 4.73], "O18": [1.86, 6.71, -0.48], "O19": [-0.62, 6.74, 6.22], "O20": [3.44, 6.21, 12.29], "O21": [6.21, 6.04, 9.9], "O22": [8.07, 1.11, 1.77], "O23": [0.74, 3.49, 12.87], "O24": [0.62, 9.58, 10.39], "O25": [-3.73, 6.4, 9.15], "O26": [5.46, 7.15, 2.31], "O27": [7.04, 4.62, 7.73], "O28": [2.56, 0.33, 9.25], "O30": [1.38, 8.33, 12.54], "O31": [1.61, 4.9, 10.78], "O32": [3.69, 8.48, 0.21], "O33": [3.18, 3.02, 9.53], "O34": [3.98, 5.84, 4.29], "O35": [-1.24, 6.2, 11.64], "O36": [6.07, 9.79, 0.06], "O37": [1.68, 10.46, 0.53], "O38": [5.38, 7.67, 11.64], "O39": [2.69, 3.28, 4.46], "O40": [10.64, -0.04, 13.79], "O41": [6.76, 8.98, 6.61], "O42": [3.12, 7.77, 6.78], "O43": [6.51, 10.67, 12.51], "O44": [9.92, 5.65, 12.66], "O45": [1.7, 8.31, 2.05], "O46": [0.68, 8.74, 7.57], "O47": [7.24, 1.49, 10.48], "O48": [0.31, 10.69, 3.25], "O51": [9.47, 8.49, 6.02], "O53": [10.29, 3.17, 10.35], "O54": [5.08, 7.95, 8.58], "O55": [5.7, 6.72, 6.27], "O56": [3.85, 9.51, 12.44], "O57": [5.17, 1.17, 9.09], "O58": [8.56, 7.85, 13.5], "O60": [8.4, 2.94, 12.63], "O61": [5.45, 0.5, 1.34], "O62": [0.74, 3.42, 8.66], "O64": [1.25, 6.09, 8.14], "O66": [-0.02, -0.88, 9.48], "O67": [4.77, 2.27, 11.58], "O69": [-0.46, 1.01, 12.34], "O70": [8.3, 5.83, 5.78], "O71": [6.23, 7.12, -0.18], "O72": [8.77, 6.54, 10.51], "O74": [2.97, 10.19, 3.73], "O75": [7.31, 7.74, 4.34], "O76": [7.75, 3.11, 5.48], "O77": [7.9, 4.02, 10.16], "O78": [5.04, 4.01, 5.86], "O79": [11.93, 3.45, 8.15], "O80": [4.54, 10.1, 7.17], "W81": [3.38, 4.59, 5.42], "W82": [8.64, 2.53, 11.01], "W83": [4.92, 2.48, 13.47], "W84": [7.98, 7.72, 6.18], "W85": [-1.81, 6.43, 13.35], "W86": [4.77, 8.35, 6.55], "W87": [11.17, 4.44, 9.26], "W88": [1.92, 1.38, 4.48], "W89": [0.99, 7.1, 6.52], "W90": [7.18, 0.38, 0.57], "W91": [0.98, 1.71, 12.86], "W92": [4.55, 7.11, 10.01], "W93": [9.39, 7.56, 12.04], "W94": [9.58, -0.49, 12.57], "W96": [3.65, 1.06, 1.13], "W97": [1.53, 9.36, 3.51], "W98": [5.7, 6.92, 3.95], "W99": [6.98, 4.55, 5.86], "W100": [3.82, 1.5, 10.17], "W101": [1.98, 4.53, 8.84], "W102": [7.8, 5.65, 9.19], "W103": [2.16, 4.94, 12.51], "W104": [5.29, 8.34, -0.81], "W105": [0.17, 10.04, 8.72], "W106": [1.83, 8.71, 0.05], "W107": [7.02, 0.11, 9.09], "F108": [-1.33, 7.52, 9.53]}}, {"charge": "−1", "unpaired_electrons": 2, "carriers": "some trapped elsewhere in the film", "lowest_of_the_charges_tried_at_fermi_levels": "above 3.26 eV", "formation_energy_in_hse06_ev": 2.36, "formation_energy_in_r2scan_ev": 1.82, "correction_included_in_hse06_ev": -0.02, "bonds_of_the_added_F": "W at 1.89 Å", "atoms_with_most_spin": [{"atom": "W101", "spin": 0.61, "from_the_added_atom_angstrom": 4.6, "bonds": "O at 1.67, O at 1.94, O at 1.98, O at 2.00, O at 2.07, O at 2.17 Å"}, {"atom": "W96", "spin": 0.29, "from_the_added_atom_angstrom": 7.0, "bonds": "O at 1.79, O at 1.89, O at 1.91, O at 1.95, O at 1.97, O at 2.00 Å"}, {"atom": "W106", "spin": 0.27, "from_the_added_atom_angstrom": 5.4, "bonds": "O at 1.79, O at 1.85, O at 1.89, O at 1.94, O at 2.02, O at 2.03 Å"}, {"atom": "W90", "spin": 0.14, "from_the_added_atom_angstrom": 8.5, "bonds": "O at 1.67, O at 1.89, O at 1.90, O at 1.94, O at 1.99, O at 2.35 Å"}], "other_minima": [{"uncorrected_energy_over_this_in_hse06_ev": 0.13, "unpaired_electrons": 0}], "unpaired_electrons_tried_in_either_method": [0, 2], "starts": {"HSE06": 2, "r²SCAN": 21}, "largest_force_ev_per_angstrom": 0.036, "relaxed_positions_of_atoms_that_moved_over_0.15_angstrom": {"O1": [7.78, -1.0, 10.22], "O2": [1.17, 8.4, 4.96], "O4": [10.98, 8.04, 12.16], "O5": [3.9, 4.53, -1.08], "O6": [5.96, 1.0, 13.64], "O7": [8.2, 0.71, 8.11], "O8": [-0.12, 8.39, 0.08], "O9": [1.79, 5.8, 5.49], "O10": [-1.17, 13.11, 3.5], "O11": [12.06, 4.33, -0.7], "O12": [2.25, 1.23, 6.14], "O13": [3.62, 5.69, 9.52], "O14": [5.95, 3.68, 13.97], "O15": [7.99, 7.04, 8.03], "O16": [6.48, 5.29, 4.09], "O17": [4.76, 8.52, 4.76], "O18": [1.79, 6.73, -0.46], "O19": [-0.62, 6.76, 6.23], "O20": [3.41, 6.21, 12.33], "O21": [6.19, 6.02, 9.9], "O22": [8.07, 1.1, 1.76], "O23": [0.73, 3.47, 12.96], "O24": [0.6, 9.57, 10.39], "O25": [-3.75, 6.39, 9.14], "O26": [5.44, 7.23, 2.31], "O27": [7.03, 4.62, 7.72], "O28": [2.56, 0.33, 9.27], "O30": [1.35, 8.34, 12.57], "O31": [1.58, 4.88, 10.86], "O32": [3.67, 8.47, 0.24], "O33": [3.19, 2.99, 9.54], "O34": [4.01, 5.91, 4.31], "O35": [-1.28, 6.24, 11.66], "O36": [6.05, 9.78, 0.07], "O37": [1.67, 10.47, 0.56], "O38": [5.35, 7.64, 11.66], "O39": [2.66, 3.3, 4.46], "O40": [10.6, -0.1, 13.78], "O41": [6.76, 9.0, 6.67], "O42": [3.12, 7.79, 6.78], "O43": [6.47, 10.65, 12.49], "O44": [9.88, 5.66, 12.69], "O45": [1.66, 8.31, 2.06], "O46": [0.68, 8.79, 7.55], "O47": [7.23, 1.48, 10.55], "O48": [0.29, 10.73, 3.28], "O51": [9.46, 8.5, 6.03], "O53": [10.29, 3.17, 10.36], "O54": [5.05, 7.95, 8.61], "O55": [5.71, 6.75, 6.29], "O58": [8.5, 7.85, 13.47], "O60": [8.42, 2.97, 12.64], "O61": [5.43, 0.49, 1.36], "O62": [0.69, 3.38, 8.7], "O65": [2.0, 1.85, 0.36], "O66": [-0.04, -0.86, 9.47], "O67": [4.77, 2.27, 11.61], "O68": [2.23, 1.44, 11.64], "O69": [-0.47, 1.0, 12.37], "O70": [8.28, 5.86, 5.8], "O71": [6.21, 7.1, -0.16], "O72": [8.76, 6.5, 10.51], "O74": [2.96, 10.22, 3.72], "O75": [7.29, 7.79, 4.37], "O76": [7.72, 3.14, 5.43], "O77": [7.88, 4.0, 10.16], "O78": [5.05, 4.06, 5.8], "O79": [11.92, 3.47, 8.16], "O80": [4.54, 10.12, 7.23], "W81": [3.33, 4.63, 5.43], "W82": [8.63, 2.54, 11.03], "W83": [4.89, 2.48, 13.49], "W84": [7.97, 7.74, 6.17], "W85": [-1.83, 6.45, 13.37], "W86": [4.78, 8.37, 6.58], "W87": [11.15, 4.46, 9.27], "W88": [1.9, 1.42, 4.49], "W89": [0.99, 7.08, 6.57], "W90": [7.16, 0.36, 0.57], "W91": [0.98, 1.69, 12.9], "W92": [4.52, 7.1, 10.04], "W93": [9.35, 7.55, 12.02], "W94": [9.54, -0.51, 12.54], "W96": [3.64, 1.04, 1.17], "W97": [1.51, 9.39, 3.51], "W98": [5.67, 6.95, 3.95], "W99": [6.95, 4.56, 5.83], "W100": [3.83, 1.48, 10.2], "W101": [1.98, 4.44, 8.87], "W102": [7.77, 5.64, 9.17], "W103": [2.13, 4.94, 12.54], "W104": [5.26, 8.32, -0.79], "W105": [0.16, 10.05, 8.72], "W106": [1.8, 8.69, 0.08], "W107": [7.02, 0.1, 9.16], "F108": [-1.37, 7.54, 9.53]}}]}